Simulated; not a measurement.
{"title": "On CoF₂(110), one Co atom takes 1 CH₃ in exchange for the surface's halide", "sort": "ligand exchange", "process": "A model of a step in thermal atomic layer etching. Materials and reagents are varied systematically, so this pair needn't be a known or workable etch.", "surface": "CoF₂(110). The reacting atom is one of the top Co atoms, chosen for its low coordination. It starts with 5 F as neighbours, of which no F is terminal.", "notation": "Each energy is that of its equation's right side less the left, so it's negative where energy is released. What isn't in square brackets is a gas.", "series": [{"series": "On fluorides and fluorinated surfaces, a metal atom takes 1 CH₃ in exchange for the surface's halide", "what_changes": "the surface", "here": "CoF₂(110)"}, {"series": "On the (110) face of a rutile difluoride, a metal atom takes 1 CH₃ in exchange for the surface's halide", "what_changes": "the compound", "here": "CoF₂"}, {"series": "On CoF₂(110), one Co atom takes 1 of an anionic ligand in exchange for the surface's halide", "what_changes": "the ligand", "here": "CH₃"}, {"series": "On CoF₂(110), one Co atom takes one CH₃ after another", "what_changes": "their number", "here": 1}], "method": {"slab": "The slab was cut from the crystal, at r²SCAN+rVV10's lattice, as a stoichiometric and nonpolar one whose ending the learned potential PET-MAD chose. Both its sides were relaxed in r²SCAN+rVV10 before its lowest atoms were held. Its ions start in high spin, in an antiferromagnetic order. The searches for lower electronic states keep that order, and no Hubbard U is used. For this record DFT relaxed all but the 30 held atoms of the slab's 108 (Co₃₆F₇₂), in a periodic cell of 11.58 by 11.58 Å at 111° (1.25 nm²) that is 27.5 Å high.", "dft": "Plane-wave PAW DFT in our DFT code, with a cutoff of 570 eV (around which the plane waves fade out), the Γ point alone, Gaussian smearing of 0.02 eV and a dipole correction. Each gas is one molecule in a box, at the same cutoff. Structures were converged on r²SCAN+rVV10's own forces, to 0.03 eV/Å unless a doubt says otherwise, by our optimiser, in which a learned potential only chooses the next point. Each energy is then a single point with a search for lower electronic states, magnetic ones included. The values in HSE06-D3(BJ), rev-vdW-DF2 and RPBE are such single points on r²SCAN+rVV10's structures, and not those methods' own minima or saddles. RPBE has no dispersion term, so can put a state that dispersion binds, as it does a large adsorbed molecule, far too high.", "search": "Each changed surface was searched with the potential PET-MAD-S 1.6, learned from r²SCAN without spin, with D3(BJ) added, in 288 to 528 relaxations from random starts, short hot dynamics, ligands placed anew and hops of anions. That potential was shown Mg in place of Co, and Zn for the reacting atom, and in a second search Co itself there, for low spin. The lowest forms were then annealed and ranked again by a second learned potential, for further starts. Only forms in which every ligand is whole and bonded to the reacting atom, and no other metal atom has moved by over 1.6 Å, were counted. Those counts include a deeper search, from new starts and with more moves of anions, for the surface without its Co atom and 2 F. The vacancy was also searched without the limit on moves. Molecules' shapes and spins were searched with the learned potential OrbMol-v2. DFT relaxed the lowest one or few of each, and its own lowest is given. A lower form may exist.", "crystal": "The bulk crystal is CoF₂ in the space group P4_2/mnm, relaxed in r²SCAN+rVV10, with a 5×5×7 mesh of k-points. It starts as an antiferromagnet, and its largest moment in μB ends at 2.8 in HSE06-D3(BJ), 2.6 in RPBE, 2.6 in rev-vdW-DF2 and 2.7 in r²SCAN+rVV10."}, "known_errors": ["This sort missed our check against the temperatures at which chlorosilanes and TiCl₄ begin to etch fluoride powders, which tests only an order. Over 17 cases, the energy of an atom's whole removal from one flat face in r²SCAN+rVV10 put 28 of 38 like pairs (74%) in the measured order, where the mark was 75% and chance gives 50%. Those cases rest on seven slabs, and no other ligand or sort of surface was tested.", "A search with twice the effort and another seed led DFT to a form of one of the changed surfaces over 0.1 eV lower in 11 of 46 repeated cases (by up to 1.33 eV). Those repeats were made without any deeper search. On halides, slabs with 1.5 to 2.1 times the atoms changed 12 cases' energies by 0.076 eV on average (2.1% of their mean size), and by at most 0.22. VASP, on the same structures and where it found the same total moments, changed 26 cases' energies by 0.035 eV on average (1.3% of their mean size), and by at most 0.18. A finer k-mesh changed 24 cases' energies by 0.007 eV on average (0.2% of their mean size), and by at most 0.08.", "With two or more ligands on the atom, one search alone can miss a far lower form. ", "Molecules and crystals passed our check of the changes between like cases, against measured or tabulated enthalpies, which include the vibrations that these energies lack. r²SCAN+rVV10's mean errors, with their shares of the enthalpies' mean size, were 0.17 eV (5%) for 19 sublimations of halides, 0.10 eV (9%) for 13 gaseous dimers and adducts, 0.31 eV (33%) for 9 gas reactions that each exchange two to four F for Cl (half of it from InF₃ alone) and 0.33 eV (35%) for 4 reactions that form gaseous acetylacetonates. In the first two groups its values mostly lie above the enthalpies. On r²SCAN+rVV10's structures the four shares were 4, 8, 50 and 52% in HSE06-D3(BJ); 11, 10, 39 and 46% in rev-vdW-DF2; 43, 42, 41 and 53% in RPBE; 4, 5, 35 and 24% in ωB97M-V.", "Energies are electronic ones, extrapolated to no smearing, with no zero-point, thermal or entropy terms and no spin–orbit coupling. They hold for this slab and coverage, and the slab's size wasn't varied for this case.", "These are differences between minima. No barrier was calculated, nor any decomposition of the ligands, and each gas is the one written molecule, though some would condense or form larger ones."], "values": [{"quantity": "energy to take up the last ligand from its acid", "definition": "[the starting surface] + CH₄ → [the surface with 1 CH₃ on its Co atom and 1 F fewer] + HF", "eV": {"r²SCAN+rVV10": 2.26, "HSE06-D3(BJ)": 2.26, "rev-vdW-DF2": 1.95, "RPBE": 2.1}, "agreement": "The 3 methods with dispersion agree on the sign, and span 0.31 eV, or 14% of r²SCAN+rVV10's value. RPBE, without dispersion, has the same sign as r²SCAN+rVV10."}, {"quantity": "energy for the atom to leave with its ligands", "definition": "[the surface with 1 CH₃ on its Co atom and 1 F fewer] → [the surface without its Co atom and 2 F] + CoF(CH₃)", "eV": {"r²SCAN+rVV10": 3.63, "HSE06-D3(BJ)": 3.36, "rev-vdW-DF2": 2.72, "RPBE": 1.22}, "agreement": "The 3 methods with dispersion agree on the sign, and span 0.91 eV, or 25% of r²SCAN+rVV10's value. RPBE, without dispersion, has the same sign as r²SCAN+rVV10."}, {"quantity": "energy for the atom to leave as its plain halide", "definition": "[the starting surface] → [the surface without its Co atom and 2 F] + CoF₂", "eV": {"r²SCAN+rVV10": 4.46, "HSE06-D3(BJ)": 4.17, "rev-vdW-DF2": 3.26, "RPBE": 1.94}, "agreement": "The 3 methods with dispersion agree on the sign, and span 1.20 eV, or 27% of r²SCAN+rVV10's value. RPBE, without dispersion, has the same sign as r²SCAN+rVV10."}, {"quantity": "energy of the whole removal from this site", "definition": "[the starting surface] + CH₄ → [the surface without its Co atom and 2 F] + CoF(CH₃) + HF", "eV": {"r²SCAN+rVV10": 5.9, "HSE06-D3(BJ)": 5.62, "rev-vdW-DF2": 4.67, "RPBE": 3.32}, "agreement": "The 3 methods with dispersion agree on the sign, and span 1.23 eV, or 21% of r²SCAN+rVV10's value. RPBE, without dispersion, has the same sign as r²SCAN+rVV10."}, {"quantity": "energy of the vacancy's healing", "definition": "[the surface without its Co atom and 2 F] → [the surface without its Co atom and 2 F, with its other metal atoms free to change sites]", "eV": {"HSE06-D3(BJ)": -0.55, "rev-vdW-DF2": -0.46, "RPBE": -0.29}}, {"quantity": "energy of the whole removal from the bulk crystal", "definition": "[one Co atom's share of the bulk crystal] + CH₄ → CoF(CH₃) + HF", "eV": {"r²SCAN+rVV10": 4.65, "HSE06-D3(BJ)": 4.47, "rev-vdW-DF2": 3.79, "RPBE": 2.87}, "agreement": "The 3 methods with dispersion agree on the sign, and span 0.86 eV, or 18% of r²SCAN+rVV10's value. RPBE, without dispersion, has the same sign as r²SCAN+rVV10."}, {"quantity": "energy to take up the last ligand from another reagent", "definition": "[the starting surface] + Al(CH₃)₃ → [the surface with 1 CH₃ on its Co atom and 1 F fewer] + AlF(CH₃)₂", "eV": {"r²SCAN+rVV10": 0.09, "HSE06-D3(BJ)": 0.23, "rev-vdW-DF2": -0.15, "RPBE": 0.03}, "agreement": "The 3 methods with dispersion disagree on the sign, and span 0.38 eV."}, {"quantity": "energy of the whole removal from this site by that reagent", "definition": "[the starting surface] + Al(CH₃)₃ → [the surface without its Co atom and 2 F] + CoF(CH₃) + AlF(CH₃)₂", "eV": {"r²SCAN+rVV10": 3.73, "HSE06-D3(BJ)": 3.58, "rev-vdW-DF2": 2.56, "RPBE": 1.26}, "agreement": "The 3 methods with dispersion agree on the sign, and span 1.17 eV, or 31% of r²SCAN+rVV10's value. RPBE, without dispersion, has the same sign as r²SCAN+rVV10."}], "notes": ["In RPBE and rev-vdW-DF2 a slab has next to no gap where r²SCAN+rVV10 gives it one, so those values are less sure.", "The energies of leaving and removal are to the vacancy at the atom's own site. Adding the energy of healing gives them once its neighbours have moved.", "HSE06-D3(BJ)'s values are less sure, since the program warned of the starting surface, the surface with 1 CH₃ on its Co atom and 1 F fewer, the surface without its Co atom and 2 F and the surface without its Co atom and 2 F, with its other metal atoms free to change sites (dispersion reference change).", "D3's coefficients for Co switch near these structures, by a step of about 0.05 eV for each such atom, so HSE06-D3(BJ)'s values, and any that build on them, are less sure.", "rev-vdW-DF2's values are less sure, since the program warned of the surface without its Co atom and 2 F, with its other metal atoms free to change sites (unconfirmed state).", "RPBE's values are less sure, since the program warned of CoF(CH₃) and CoF₂ (changed orbitals)."], "states": {"about": "All of these are r²SCAN+rVV10's, unless a key names another method. An atom's number is its place in the cell, and a bonded neighbour is any atom within about 1.3 times the sum of the covalent radii. Atoms' moments are Hirshfeld's. A slab's gap and edges are those of the whole thin slab at its k-points, surface states and underside included, so they aren't the material's own. Where a molecule has no bound empty level, its LUMO is a state of its box. The dipole is the whole cell's, and is positive where its positive end is on top. Numbers differ from state to state. Positions are those of the reacting atom, its ligands and their bonded neighbours, or of the atoms around a vacancy, with the vacuum along +z.", "each": [{"state": "the starting surface", "formula": "Co₃₆F₇₂", "bonded_neighbours_Å": {"Co30": "F54 1.97, F92 2.01, F64 2.01, F82 2.02, F85 2.02"}, "bonds_that_tie_it_to_the_surface_Å": {"Co30": [1.97, 2.01, 2.01, 2.02, 2.02]}, "bader_charges_e": {"Co30": 1.52}, "moments_muB": {"cell": 0.0, "Co30": 2.74, "sizes on the other Co": "2.70 to 2.74"}, "gap_eV": {"r²SCAN+rVV10": 1.0, "HSE06-D3(BJ)": 4.01}, "band_edges_from_the_vacuum_eV": {"r²SCAN+rVV10": {"highest_filled": -5.92, "lowest_empty": -4.93}, "HSE06-D3(BJ)": {"highest_filled": -7.47, "lowest_empty": -3.46}}, "dipole_e_Å": 0.0, "positions_Å": "Co30 8.13 6.21 13.73; F54 8.09 6.16 11.76; F64 7.51 8.12 13.62; F82 8.76 4.32 14.08; F85 6.14 6.12 14.08; F92 10.13 6.32 13.62"}, {"state": "the surface with 1 CH₃ on its Co atom and 1 F fewer", "formula": "Co₃₆CH₃F₇₁", "other_starts_relaxed_by_dft_lie_higher_by_eV": [0.15, 0.52, 0.66, 0.67, 0.7, 0.83], "bonded_neighbours_Å": {"Co30": "F54 1.98, F64 2.03, F91 2.07, F82 2.11, C108 2.13"}, "bonds_that_tie_it_to_the_surface_Å": {"Co30": [1.98, 2.03, 2.07, 2.11]}, "ligands'_bonds_to_metal_atoms_Å": ["CH₃: C108–Co30 2.13, C108–Co31 2.13"], "rise_from_its_starting_place_Å": 0.02, "bader_charges_e": {"Co30": 1.4, "C108": -0.52, "sum over the ligands": -0.46}, "moments_muB": {"cell": 0.0, "Co30": 2.7, "sizes on the other Co": "2.70 to 2.74"}, "gap_eV": {"r²SCAN+rVV10": 0.97, "HSE06-D3(BJ)": 3.9}, "band_edges_from_the_vacuum_eV": {"r²SCAN+rVV10": {"highest_filled": -5.72, "lowest_empty": -4.75}, "HSE06-D3(BJ)": {"highest_filled": -7.28, "lowest_empty": -3.38}}, "dipole_e_Å": 0.14, "positions_Å": "Co30 7.99 6.29 13.74; Co31 5.63 7.92 13.74; F54 8.06 6.11 11.77; F64 7.59 8.24 13.36; F82 8.71 4.33 14.05; F91 10.06 6.35 13.61; C108 6.37 6.46 15.11; H109 5.78 5.62 15.49; H110 7.34 6.38 15.65; H111 5.94 7.34 15.65"}, {"state": "CH₄", "formula": "CH₄", "bonded_neighbours_Å": {"H1": "C2 1.09"}, "bader_charges_e": {"H1": -0.01, "C2": 0.02}}, {"state": "HF", "formula": "HF", "bonded_neighbours_Å": {"H1": "F2 0.92"}, "bader_charges_e": {"H1": 0.72, "F2": -0.72}}, {"state": "the surface without its Co atom and 2 F", "formula": "Co₃₅F₇₀", "other_starts_relaxed_by_dft_lie_higher_by_eV": [0.1, 0.16], "bonded_neighbours_Å": {"F53": "Co18 1.96, Co8 1.96", "F81": "Co35 1.87, Co21 1.99", "F84": "Co30 1.87, Co23 1.99", "Co35": "F81 1.87, F78 1.99, F97 2.00, F88 2.08, F99 2.11", "F63": "Co29 1.94, Co30 2.00", "Co27": "F98 1.92, F97 1.94, F89 2.04, F91 2.06, F90 2.09", "Co29": "F98 1.92, F63 1.94, F93 2.04, F91 2.05, F92 2.09", "Co21": "F95 1.95, F81 1.99, F94 2.00, F83 2.12, F80 2.15"}, "moments_muB": {"cell": -3.0, "sizes on the other Co": "2.69 to 2.74"}, "gap_eV": {"r²SCAN+rVV10": 0.82, "HSE06-D3(BJ)": 3.79}, "dipole_e_Å": 0.14, "positions_Å": "Co21 7.61 2.67 13.91; Co27 11.14 7.88 13.63; Co29 8.61 9.62 13.63; Co35 10.79 4.32 13.81; F53 8.21 6.33 11.79; F63 6.88 9.22 14.44; F81 8.95 4.13 14.11; F84 5.89 6.23 14.11"}, {"state": "CoF(CH₃)", "formula": "CoCH₃F", "other_starts_relaxed_by_dft_lie_higher_by_eV": [0.01], "bonded_neighbours_Å": {"Co1": "F2 1.74, C3 1.92"}, "bader_charges_e": {"Co1": 1.02, "F2": -0.68, "C3": -0.39}, "moments_muB": {"molecule": 3.0, "Co1": 2.71, "F2": 0.17}, "homo_lumo_gap_eV": {"r²SCAN+rVV10": 1.7, "HSE06-D3(BJ)": 3.76}, "positions_Å": "Co1 7.24 7.16 7.89; F2 6.72 6.02 6.69; C3 8.46 8.52 8.47; H4 8.93 8.19 9.40; H5 9.24 8.73 7.73; H6 7.90 9.44 8.66"}, {"state": "CoF₂", "formula": "CoF₂", "other_starts_relaxed_by_dft_lie_higher_by_eV": [0.0], "bonded_neighbours_Å": {"Co1": "F3 1.71, F2 1.71"}, "bader_charges_e": {"Co1": 1.3, "F3": -0.65}, "moments_muB": {"molecule": 3.0, "Co1": 2.65, "F2": 0.17, "F3": 0.17}}, {"state": "the surface without its Co atom and 2 F, with its other metal atoms free to change sites", "formula": "Co₃₅F₇₀", "other_starts_relaxed_by_dft_lie_higher_by_eV": [0.59], "bonded_neighbours_Å": {"Co23": "F84 1.95, F53 1.97, F91 2.04, F63 2.04, F81 2.07", "F53": "Co23 1.97, Co18 2.04, Co8 2.05", "F84": "Co30 1.95, Co23 1.95", "F81": "Co35 2.04, Co21 2.05, Co23 2.07", "F91": "Co35 2.00, Co23 2.04, Co27 2.10", "F63": "Co29 2.02, Co30 2.04, Co23 2.04", "Co21": "F83 1.90, F96 1.95, F82 2.04, F80 2.04, F81 2.05", "Co25": "F86 1.90, F97 1.94, F88 2.03, F89 2.04, F87 2.05"}, "moments_muB": {"cell": -3.0, "sizes on the other Co": "2.69 to 2.75"}, "gap_eV": {"r²SCAN+rVV10": 0.87, "HSE06-D3(BJ)": 3.88}, "dipole_e_Å": 0.31}, {"state": "Al(CH₃)₃", "formula": "AlC₃H₉", "bonded_neighbours_Å": {"Al1": "C2 1.95, C10 1.95, C6 1.95"}, "bader_charges_e": {"Al1": 2.35, "C10": -0.75}}, {"state": "AlF(CH₃)₂", "formula": "AlC₂H₆F", "bonded_neighbours_Å": {"Al1": "F2 1.66, C3 1.94, C7 1.94"}, "bader_charges_e": {"Al1": 2.41, "F2": -0.89, "C7": -0.77}}]}, "run_times": ["r²SCAN+rVV10 relaxation in our DFT code, with the learned potential PET-MAD choosing the steps, 13 runs (105 to 111 atoms): 1,348 to 5,051 s each on 16 vCPUs (AMD EPYC, Intel Xeon).", "r²SCAN+rVV10 single point in our DFT code, with a search for lower electronic states, 13 runs (105 to 111 atoms): 1,038 to 3,924 s each on 16 vCPUs (AMD EPYC, AMD EPYC 9755, Intel Xeon, Intel Xeon 6975P-C).", "search for low forms with the learned potential PET-MAD and D3(BJ), 7 runs (105 to 111 atoms): 1,360 to 4,409 s each on 16 vCPUs (AMD EPYC).", "rev-vdW-DF2 single point in our DFT code, with a search for lower electronic states, 4 runs (105 to 111 atoms): 337 to 929 s each on 16 vCPUs (AMD EPYC, Intel Xeon).", "RPBE single point in our DFT code, with a search for lower electronic states, 4 runs (105 to 111 atoms): 504 to 1,770 s each on 16 vCPUs (Intel Xeon).", "HSE06-D3(BJ) single point in our DFT code, with a search for lower electronic states, 2 runs (105 to 108 atoms): 4,300 to 6,522 s each on 16 vCPUs (Intel Xeon).", "anneals by molecular dynamics, and relaxations with a learned potential, and not DFT, 3 runs (105 to 111 atoms): 103 to 117 s each on one shared H100.", "HSE06-D3(BJ) single point in our DFT code, with a search for lower electronic states, 2 runs (105 to 111 atoms): 70 to 85 s each on one H100.", "search for a molecule's low forms with the learned potential OrbMol-v2, 6 runs (2 to 13 atoms): 12 to 26 s each on 8 vCPUs (AMD EPYC, Intel Xeon).", "r²SCAN+rVV10 relaxation of a molecule in our DFT code, with the learned potential OrbMol-v2 choosing the steps, 8 runs (2 to 13 atoms): 12 to 1,566 s each on 16 vCPUs (AMD EPYC, Intel Xeon).", "r²SCAN+rVV10 single point of a molecule in our DFT code, with a search for lower electronic states, 8 runs (2 to 13 atoms): 32 to 332 s each on 8 vCPUs (AMD EPYC, AMD EPYC 9755).", "rev-vdW-DF2 single point of a molecule in our DFT code, with a search for lower electronic states, 6 runs (2 to 13 atoms): 18 to 104 s each on 8 vCPUs (AMD EPYC, AMD EPYC 9755).", "RPBE single point of a molecule in our DFT code, with a search for lower electronic states, 6 runs (2 to 13 atoms): 9 to 201 s each on 8 vCPUs (AMD EPYC, Intel Xeon).", "HSE06-D3(BJ) single point of a molecule in our DFT code, with a search for lower electronic states, 4 runs (2 to 13 atoms): 19 to 41 s each on 8 vCPUs (AMD EPYC).", "ωB97M-V single point of a molecule in our DFT code, with a search for lower electronic states, 2 runs (2 to 5 atoms): 66 to 72 s each on 8 vCPUs (AMD EPYC).", "HSE06-D3(BJ) single point of a molecule in our DFT code, with a search for lower electronic states (6 atoms): 14 s on one H100.", "ωB97M-V single point of a molecule in our DFT code, with a search for lower electronic states (6 atoms): 33 s on one H100.", "HSE06-D3(BJ) single point of a molecule in our DFT code, with a search for lower electronic states (3 atoms): 25 s on one H200.", "ωB97M-V single point of a molecule in our DFT code, with a search for lower electronic states, 3 runs (3 to 13 atoms): 19 s each on one H200.", "a run of our DFT code that needed more memory, 2 runs (10 to 13 atoms): 31 to 49 s each on 8 vCPUs (AMD EPYC).", "r²SCAN+rVV10 single point of the bulk crystal in our DFT code, with a search for lower electronic states (6 atoms): 12 s on 16 vCPUs (AMD EPYC).", "rev-vdW-DF2 single point of the bulk crystal in our DFT code, with a search for lower electronic states (6 atoms): 8 s on 16 vCPUs (AMD EPYC).", "RPBE single point of the bulk crystal in our DFT code, with a search for lower electronic states (6 atoms): 7 s on 16 vCPUs (AMD EPYC).", "HSE06-D3(BJ) single point of the bulk crystal in our DFT code, with a search for lower electronic states (6 atoms): 18 s on one H200."]}